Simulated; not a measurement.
{"formula": "SiC", "crystal": "4H-SiC", "space_group": "P6_3mc", "property": "how much a point defect lowers the lattice thermal conductivity", "of": {"defect": "Sb on C's site", "site": "2b (0.3333, 0.6667, 0.4381)", "charge": 0, "unpaired_electrons": 1, "guest's_distance_from_that_site_in_r²SCAN_Å": 0.11, "masses_amu": {"Sb": 121.8, "C": 12.0}, "1e20_per_cm3_as_percent_of_the_atoms": 0.1}, "series": ["Defects on C's site in 4H-SiC, at a charge of 0, as scatterers of heat", "Sb on C's site in 4H-SiC, at each charge, as a scatterer of heat", "Sb on C's site in different crystals, at a charge of 0, as a scatterer of heat"], "method": {"programs": "VASP 6.6.1 for the forces, phono3py 4.13 for three-phonon scattering and the Boltzmann equation, FourPhonon 1.3 for four-phonon scattering, and our own scripts for the sum over the three lowest branches, isotope scattering (by Tamura's formula), relaxations, force constants and T-matrix", "steps": ["The defect's spin and starting structure were taken from a separate search of ours in VASP, among several structures.", "It was relaxed in r²SCAN in supercells of 72 and 256 sites, and from r²SCAN's structure in HSE06 and in PBEsol in 72, each at that method's own lattice constants, with its spin held. Since one k-point can distort a defect in the small supercell, r²SCAN relaxed it there with 3 symmetric ones, and the force that one alone then leaves was taken out of the other two methods' relaxations. Its distances and stretching constants are given for the large supercell in r²SCAN, and for the small one in the other two. ", "In each of those, force constants were calculated for the guest and its first neighbours, and for any far-moved or spin-bearing atoms and their neighbours, by moves of ±0.02 Å, with symmetry used for equivalent atoms. HSE06 and PBEsol take the change from the small supercell to the large one from r²SCAN. Further out, to about 8 Å, the change in the force constants comes from the defect's strain and the pure crystal's third-order constants.", "Each phonon's rate of scattering is the T-matrix's, which holds to all orders for one defect in an endless crystal (after Mingo and others, 2010). It's averaged over the defect's orientations, multiplied by the concentration, and added to the phonon's other rates. A rate that is given for a frequency is a weighted mean over the phonons within about 12% of it, each scaled to it as the fourth power (or within about 20% and as the square, for the pure crystal's). So near a sharp resonance it can be far from the rate at that very frequency. Mass and bonds interfere, so their separate parts don't add up to the whole. A resonance here is a frequency at which one scattering channel's phase shift rises through an odd multiple of π/2, where that channel scatters as strongly as it can. It may be sharp or very broad, and is counted only if the shift goes on by at least 0.1π before it falls back. The shifts are found with the crystal's spectrum smoothed over about 0.2% of its highest frequency, so a resonance that needs a sharper feature of that spectrum, such as a flat band's edge, isn't counted. In 200 tests on coarser grids of frequencies and wavevectors, 96% gave the same result within 3%. In the others the lowest resonance moved by up to 60%, or was found on only one grid.", "The pure crystal was relaxed in each method, at 0 K and with no thermal expansion. HSE06's was relaxed in r²SCAN with the hybrid's change in the forces and stress added, as found in a supercell of 72 atoms.", "Its harmonic force constants come from moving each atom by ±0.02 Å, in r²SCAN in a supercell of 256 atoms. HSE06's and PBEsol's are those, plus the method's own difference from r²SCAN in 72 atoms. Each supercell has one k-point, away from Γ, and a cutoff of 420 eV. The dipoles' long-range part has VASP's Born charges in PBEsol, and the electronic permittivity in r²SCAN from our DFT code. It's multiplied by 1.02 in HSE06 and 0.92 in PBEsol, as fitted to their distant force constants.", "Its third- and fourth-order constants were fitted to the forces in small, randomly shaken supercells, in r²SCAN and in PBEsol. HSE06 has no fit of its own. It takes r²SCAN's, with the third order multiplied by 1.03, the ratio of the two methods' cubic forces in one shaken supercell.", "The conductivity is the lattice's alone, with three-phonon, four-phonon and natural isotope scattering, and is a mean over directions unless one is named. Relaxation times were summed over a mesh of 3,703 wavevectors, except in the three lowest branches, which our own script summed over 6,000 distinct ones that crowd towards Γ. There the three- and four-phonon rates are interpolated, with the three-phonon ones near Γ calculated on meshes two and four times as fine. For longer waves than were calculated, both are taken to fall as the square of the frequency. What the full solution of the Boltzmann equation adds to the relaxation times' result was taken from a mesh of 1,125 wavevectors, and the tunnelling between branches was added."], "known_error": "This method missed our pass mark against measurements at 300 K. For 11 impurities that give few free carriers, r²SCAN's added thermal resistivity is typically off by a factor of 1.6, either way, where the mark was 1.5. The worst three are off by 2.5 to 3, and the conductivity itself typically by 22%. Of 21 pairs of their samples that differ clearly, 15 are in the right order. A twelfth impurity gave no result. The change in the force constants is cut off beyond the nearest atoms, in every method alike. Against r²SCAN's own forces for a frozen sound wave, on ten dopants, that put the bonds' part of the scattering off by about 10% in the middle of the acoustic band, and by a typical factor of 1.5 (2.7 at worst) at the lowest frequencies tested, either way. Against published calculations of 12 defects, r²SCAN's added resistivity is within 40% for nine. For three shallow dopants it's about two to four times smaller than theirs, which we haven't explained."}, "results": {"r²SCAN": {"mean_conductivity_at_300_K_W_per_m_K": {"pure": 412, "1e17 per cm³": 406, "1e18 per cm³": 375, "1e19 per cm³": 285, "1e20 per cm³": 135, "1e21 per cm³": 39.2}, "defects_per_cm3_that_lower_it_by": {"a tenth": 1.2e+18, "half": 3.5e+19}, "with_1e20_defects_per_cm3": {"fall_at_300_K_percent": 67, "added_thermal_resistivity_at_300_K_m_K_per_kW": 5.0, "conductivity_at_300_K_with_part_of_the_scattering_W_per_m_K": {"the change of mass alone": 144, "the change of the bonds alone": 260}, "other_conductivities_W_per_m_K": {"across c, at 300 K": {"pure": 438, "with_defects": 138}, "along c, at 300 K": {"pure": 360, "with_defects": 127}, "at 200 K": {"pure": 898, "with_defects": 194}, "at 400 K": {"pure": 260, "with_defects": 107}, "at 600 K": {"pure": 150, "with_defects": 77.4}, "with boundaries that limit free paths to 20 nm, at 300 K": {"pure": 32.1, "with_defects": 24.0}, "with boundaries that limit free paths to 100 nm, at 300 K": {"pure": 93.8, "with_defects": 48.9}, "with boundaries that limit free paths to 1000 nm, at 300 K": {"pure": 233, "with_defects": 76.6}}, "below_which_half_of_the_heat_is_carried_by_relaxation_times_at_300_K": {"frequency_THz": {"pure": 5.1}, "free_path_nm": {"pure": 700}}, "mean_scattering_rates_of_phonons_at_300_K_per_ns": {"2 THz": {"by_the_defects": 2.0, "by_their_mass_alone": 1.4, "by_their_bonds_alone": 0.1, "in_the_pure_crystal": 1.9}, "3 THz": {"by_the_defects": 28, "by_their_mass_alone": 12, "by_their_bonds_alone": 0.55, "in_the_pure_crystal": 6.6}, "4 THz": {"by_the_defects": 620, "by_their_mass_alone": 88, "by_their_bonds_alone": 2.0, "in_the_pure_crystal": 6.6}, "6 THz": {"by_the_defects": 79, "by_their_mass_alone": 290, "by_their_bonds_alone": 22, "in_the_pure_crystal": 22}, "8 THz": {"by_the_defects": 100, "by_their_mass_alone": 78, "by_their_bonds_alone": 140, "in_the_pure_crystal": 30}, "12 THz": {"by_the_defects": 110, "by_their_mass_alone": 76, "by_their_bonds_alone": 96, "in_the_pure_crystal": 100}}}, "lowest_resonance": {"frequency_THz": 3.9}, "the_guest's_neighbours": [{"to": "2 Si", "distance_Å": 2.31, "stretching_constant_eV_per_Å2": 17.5}, {"to": "1 Si", "distance_Å": 2.33, "stretching_constant_eV_per_Å2": 16.5}, {"to": "1 Si", "distance_Å": 2.35, "stretching_constant_eV_per_Å2": 14.1}], "C's_neighbours_in_the_pure_crystal": [{"to": "3 Si", "distance_Å": 1.88, "stretching_constant_eV_per_Å2": 10.3}, {"to": "1 Si", "distance_Å": 1.89, "stretching_constant_eV_per_Å2": 9.6}], "principal_stiffnesses_against_moving_that_atom_alone_eV_per_Å2": {"Sb": [26.8, 27.6, 28.0], "C in the pure crystal": [25.0, 25.5, 25.5]}}, "HSE06": {"mean_conductivity_at_300_K_W_per_m_K": {"pure": 454, "1e17 per cm³": 447, "1e18 per cm³": 409, "1e19 per cm³": 304, "1e20 per cm³": 139, "1e21 per cm³": 40.3}, "defects_per_cm3_that_lower_it_by": {"a tenth": 1e+18, "half": 3e+19}, "with_1e20_defects_per_cm3": {"fall_at_300_K_percent": 69, "added_thermal_resistivity_at_300_K_m_K_per_kW": 5.0, "conductivity_at_300_K_with_part_of_the_scattering_W_per_m_K": {"the change of mass alone": 151, "the change of the bonds alone": 265}, "other_conductivities_W_per_m_K": {"across c, at 300 K": {"pure": 482, "with_defects": 143}, "along c, at 300 K": {"pure": 396, "with_defects": 131}, "at 200 K": {"pure": 973, "with_defects": 197}, "at 400 K": {"pure": 287, "with_defects": 111}, "at 600 K": {"pure": 165, "with_defects": 81.6}, "with boundaries that limit free paths to 20 nm, at 300 K": {"pure": 33.0, "with_defects": 24.7}, "with boundaries that limit free paths to 100 nm, at 300 K": {"pure": 98.2, "with_defects": 50.6}, "with boundaries that limit free paths to 1000 nm, at 300 K": {"pure": 251, "with_defects": 79.1}}, "below_which_half_of_the_heat_is_carried_by_relaxation_times_at_300_K": {"frequency_THz": {"pure": 5.1}, "free_path_nm": {"pure": 820}}, "mean_scattering_rates_of_phonons_at_300_K_per_ns": {"2 THz": {"by_the_defects": 2.2, "by_their_mass_alone": 1.4, "by_their_bonds_alone": 0.11, "in_the_pure_crystal": 1.8}, "3 THz": {"by_the_defects": 44, "by_their_mass_alone": 12, "by_their_bonds_alone": 0.63, "in_the_pure_crystal": 6.0}, "4 THz": {"by_the_defects": 520, "by_their_mass_alone": 87, "by_their_bonds_alone": 2.4, "in_the_pure_crystal": 5.9}, "6 THz": {"by_the_defects": 72, "by_their_mass_alone": 290, "by_their_bonds_alone": 61, "in_the_pure_crystal": 20}, "8 THz": {"by_the_defects": 110, "by_their_mass_alone": 78, "by_their_bonds_alone": 140, "in_the_pure_crystal": 30}, "12 THz": {"by_the_defects": 110, "by_their_mass_alone": 75, "by_their_bonds_alone": 100, "in_the_pure_crystal": 91}}}, "lowest_resonance": {"frequency_THz": 3.6}, "the_guest's_neighbours": [{"to": "2 Si", "distance_Å": 2.29, "stretching_constant_eV_per_Å2": 18.9}, {"to": "1 Si", "distance_Å": 2.31, "stretching_constant_eV_per_Å2": 17.3}, {"to": "1 Si", "distance_Å": 2.33, "stretching_constant_eV_per_Å2": 15.6}], "C's_neighbours_in_the_pure_crystal": [{"to": "3 Si", "distance_Å": 1.88, "stretching_constant_eV_per_Å2": 10.8}, {"to": "1 Si", "distance_Å": 1.89, "stretching_constant_eV_per_Å2": 10.1}], "principal_stiffnesses_against_moving_that_atom_alone_eV_per_Å2": {"Sb": [27.1, 28.0, 28.3], "C in the pure crystal": [25.8, 26.3, 26.3]}}, "PBEsol": {"mean_conductivity_at_300_K_W_per_m_K": {"pure": 415, "1e17 per cm³": 409, "1e18 per cm³": 378, "1e19 per cm³": 280, "1e20 per cm³": 123, "1e21 per cm³": 35.2}, "defects_per_cm3_that_lower_it_by": {"a tenth": 1.2e+18, "half": 2.9e+19}, "with_1e20_defects_per_cm3": {"fall_at_300_K_percent": 70, "added_thermal_resistivity_at_300_K_m_K_per_kW": 5.7, "conductivity_at_300_K_with_part_of_the_scattering_W_per_m_K": {"the change of mass alone": 139, "the change of the bonds alone": 208}, "other_conductivities_W_per_m_K": {"across c, at 300 K": {"pure": 440, "with_defects": 128}, "along c, at 300 K": {"pure": 363, "with_defects": 113}, "at 200 K": {"pure": 888, "with_defects": 169}, "at 400 K": {"pure": 262, "with_defects": 99.6}, "at 600 K": {"pure": 151, "with_defects": 74.1}, "with boundaries that limit free paths to 20 nm, at 300 K": {"pure": 31.6, "with_defects": 23.9}, "with boundaries that limit free paths to 100 nm, at 300 K": {"pure": 92.0, "with_defects": 49.3}, "with boundaries that limit free paths to 1000 nm, at 300 K": {"pure": 230, "with_defects": 76.3}}, "below_which_half_of_the_heat_is_carried_by_relaxation_times_at_300_K": {"frequency_THz": {"pure": 4.9}, "free_path_nm": {"pure": 850}}, "mean_scattering_rates_of_phonons_at_300_K_per_ns": {"2 THz": {"by_the_defects": 100, "by_their_mass_alone": 1.7, "by_their_bonds_alone": 0.17, "in_the_pure_crystal": 2.2}, "3 THz": {"by_the_defects": 93, "by_their_mass_alone": 15, "by_their_bonds_alone": 2.1, "in_the_pure_crystal": 6.0}, "4 THz": {"by_the_defects": 290, "by_their_mass_alone": 130, "by_their_bonds_alone": 27, "in_the_pure_crystal": 5.8}, "6 THz": {"by_the_defects": 49, "by_their_mass_alone": 210, "by_their_bonds_alone": 81, "in_the_pure_crystal": 23}, "8 THz": {"by_the_defects": 110, "by_their_mass_alone": 70, "by_their_bonds_alone": 130, "in_the_pure_crystal": 35}, "12 THz": {"by_the_defects": 120, "by_their_mass_alone": 83, "by_their_bonds_alone": 110, "in_the_pure_crystal": 100}}}, "lowest_resonance": {"frequency_THz": 2.2}, "the_guest's_neighbours": [{"to": "2 Si", "distance_Å": 2.31, "stretching_constant_eV_per_Å2": 17.1}, {"to": "2 Si", "distance_Å": 2.33, "stretching_constant_eV_per_Å2": 15.8}], "C's_neighbours_in_the_pure_crystal": [{"to": "3 Si", "distance_Å": 1.88, "stretching_constant_eV_per_Å2": 10.4}, {"to": "1 Si", "distance_Å": 1.9, "stretching_constant_eV_per_Å2": 9.7}], "principal_stiffnesses_against_moving_that_atom_alone_eV_per_Å2": {"Sb": [25.0, 25.5, 25.9], "C in the pure crystal": [23.9, 24.5, 24.5]}}}, "agreement": "At 300 K, 1e20 of these defects per cm³ lower the mean conductivity by 67% in r²SCAN, 69% in HSE06 and 70% in PBEsol. So the methods agree closely on the added resistivity, whose largest value is 1.15 times the smallest. Beside that of the C that it replaces, the guest's mean stiffness is 8% higher in r²SCAN, 6% higher in HSE06 and 5% higher in PBEsol. In every method the change of mass alone scatters more than that of the bonds. The lowest resonance is at 3.9 THz in r²SCAN, 3.6 THz in HSE06 and 2.2 THz in PBEsol.", "structure": {"host": {"cell_in_Å": {"r²SCAN": {"a": 3.076, "c": 10.071}, "HSE06": {"a": 3.069, "c": 10.048}, "PBEsol": {"a": 3.079, "c": 10.08}}, "sites_in_r²SCAN": [["Si", "2a", 0.0, 0.0, 0.0], ["Si", "2b", 0.3333, 0.6667, 0.25], ["C", "2a", 0.0, 0.0, 0.1874], ["C", "2b", 0.3333, 0.6667, 0.4381]], "starting_structure": "a calculated one from the Alexandria database"}, "the_guest's_place_in_r²SCAN_as_fractions_of_the_cell": [0.317, 0.688, 0.441], "nearby_atoms_in_r²SCAN_in_Å_from_the_guest_with_x_along_a_and_y_in_the_plane_of_a_and_b": [["Sb", 0.0, 0.0, 0.0], ["Si", 0.09, -2.19, 0.73], ["Si", 1.94, 1.01, 0.74], ["Si", 0.08, -0.06, -2.32], ["Si", -1.92, 1.1, 0.8], ["C", -1.48, 2.71, -0.06], ["C", -3.09, -0.08, -0.06], ["C", -1.48, 0.85, 2.6], ["C", 1.67, 2.68, -0.04], ["C", -1.5, 0.86, -2.66], ["C", -1.49, -2.8, -0.04], ["C", 1.67, 0.86, 2.57], ["C", 0.09, -1.89, 2.57], ["C", 3.24, -0.05, -0.04], ["C", 1.66, -2.79, -0.04], ["C", 1.67, 0.86, -2.65], ["C", 0.09, -1.89, -2.65]]}, "notes": {"on all the methods": ["These values are for this defect alone, spread at random, with no clusters or precipitates. The higher concentrations may be far more than the crystal can dissolve.", "Scattering by the defect's spin, or by its hopping between equivalent distortions, is left out.", "Spin–orbit coupling is left out.", "In r²SCAN, the added resistivity at 1e20 per cm³ changes by 4.2% without the finest mesh of wavevectors, by relaxation times.", "In the small supercell, one k-point leaves a force of up to 0.13 eV/Å in r²SCAN on the structure that was relaxed with several. So the defect feels its periodic images strongly there, and the other methods' differences from r²SCAN are less sure.", "The pure crystal's own force constants and scattering rates were calculated once beforehand, in 392 core-hours, which the runs below leave out."], "on PBEsol": ["Its highest filled level lies only 0.31 eV below the lowest empty one of that spin. The force constants are sensitive to that gap, and phonons may also scatter by exciting the electrons, which is left out.", "Left free, it lost some of the symmetry of r²SCAN's structure in the small supercell, but gained only 3 meV by that. The single k-point lacks that symmetry too and is the likely cause, so it was relaxed again with the symmetry held, and that is the structure used."]}, "run_times": ["r²SCAN relaxation in VASP, 3 runs (72 to 256 atoms): 839 to 4,815 s each on 32 vCPUs (AMD EPYC, Intel Xeon).", "r²SCAN relaxation in VASP (72 atoms): 130 s on 16 vCPUs (Intel Xeon).", "r²SCAN force constants in VASP, 3 runs (72 atoms): 1,127 to 1,584 s each on 16 vCPUs (AMD EPYC).", "the change in the force constants, and the supercell's stability, 4 runs: 1 to 3 s each on 4 vCPUs (AMD EPYC).", "r²SCAN force constants in VASP, 11 runs (256 atoms): 2,172 to 5,708 s each on 32 vCPUs (AMD EPYC, Intel Xeon).", "the T-matrix, and the Boltzmann equation in phono3py, 3 runs: 394 to 452 s each on 16 vCPUs (Intel Xeon).", "the scattering's phase shifts, for any resonances, 3 runs: 52 to 101 s each on 16 vCPUs (AMD EPYC).", "HSE06 relaxation in VASP (72 atoms): 604 s on 16 vCPUs (AMD EPYC).", "HSE06 single point, with the orbitals' phases, in VASP (72 atoms): 236 s on 16 vCPUs (Intel Xeon).", "HSE06 force constants in VASP, 6 runs (72 atoms): 755 to 2,494 s each on 16 vCPUs (AMD EPYC, Intel Xeon).", "PBEsol relaxation in VASP, 2 runs (72 atoms): 195 to 253 s each on 16 vCPUs (AMD EPYC, Intel Xeon).", "PBEsol force constants in VASP (72 atoms): 1,841 s on 16 vCPUs (AMD EPYC)."]}